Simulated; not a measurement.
{"formula": "KScO2", "space_group": "R-3m", "property": "electronic permittivity and Born charges", "method": {"name": "HSE06 perturbation theory, with the ions held, on the structure from r²SCAN", "program": "dft", "known_error": "In our tests of HSE06 on 19 crystals without moments, the electronic permittivity was typically 2% from the measured one, and at worst 35% too low."}, "notes": ["The indices and the reflectance, at normal incidence, hold well below the gap and above the vibrations, and the polarisability is by Clausius and Mossotti's relation. A single permittivity is a mean over directions, and the single index and the reflectance follow from the mean electronic permittivity. The principal indices are listed lowest first, and the birefringence is their spread.", "Tensors have x along a and y in the plane of a and b, and a Born tensor is that of the atom at its site's listed position, with a row for each direction of the field.", "The structure's stability wasn't tested in HSE06.", "The remaining notes are on the crystal's structure and ground state.", "The gap in r²SCAN is typically 20 to 30% too narrow, by our tests."], "values": {"electronic_permittivity": 3.39, "refractive_index": 1.84, "principal_refractive_indices": [1.751, 1.886, 1.886], "birefringence": 0.136, "reflectance_below_the_gap": 0.088, "electronic_polarisability_Å3_per_formula_unit": 5.78, "electronic_permittivity_tensor": [[3.56, 0, 0], [0, 3.56, 0], [0, 0, 3.06]], "born_charges_e": [{"site": "K", "mean": 1.23, "tensor": [[1.03, 0, 0], [0, 1.03, 0], [0, 0, 1.63]]}, {"site": "Sc", "mean": 3.47, "tensor": [[4.09, 0, 0], [0, 4.09, 0], [0, 0, 2.23]]}, {"site": "O", "mean": -2.35, "tensor": [[-2.56, 0, 0], [0, -2.56, 0], [0, 0, -1.93]]}]}, "structure": {"cell": {"a": 3.213, "c": 18.314}, "sites": [["K", "3a", 0, 0, 0], ["Sc", "3b", 0, 0, 0.5], ["O", "6c", 0, 0, 0.226]], "relaxed_in": "r²SCAN", "starting_structure": "a calculated one from the Materials Project"}, "ground_state": {"method": "r²SCAN", "program": "dft", "energy_above_hull_meV_per_atom": 0, "magnetic_order": "none"}, "run_times": {"this_property": ["HSE06 single point (4 atoms, 49 k-points): 6 s on 16 vCPUs (AMD EPYC).", "HSE06 DFPT permittivity and Born charges with their ground state (4 atoms, 49 k-points, 128-point k-mesh for the field's response in a reduced basis, 896-point k-mesh for the sum of the electric susceptibility, 4×4×4 k-mesh for the exact exchange in that response): 5.7 min on 16 vCPUs (AMD EPYC).", "Together these used 93 vCPU-minutes."]}}